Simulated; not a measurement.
{"formula": "In2O3", "crystal": "In2O3", "space_group": "Ia-3", "property": "how much a point defect lowers the lattice thermal conductivity", "of": {"defect": "Sc on In's site", "site": "24d (0.2838, 0, 0.25)", "charge": 2, "unpaired_electrons": 0, "guest's_distance_from_that_site_in_r²SCAN_Å": 0.22, "masses_amu": {"Sc": 45.0, "In": 114.8}, "1e20_per_cm3_as_percent_of_the_atoms": 0.13}, "series": ["Defects on In's site in In2O3, at a charge of +2, as scatterers of heat", "Sc on In's site in In2O3, at each charge, as a scatterer of heat", "Sc on In's site in different crystals, at a charge of +2, as a scatterer of heat"], "method": {"programs": "VASP 6.6.1 for the forces, phono3py 4.13 for three-phonon scattering and the Boltzmann equation, FourPhonon 1.3 for four-phonon scattering, and our own scripts for the sum over the three lowest branches, isotope scattering (by Tamura's formula), relaxations, force constants and T-matrix", "steps": ["The defect's spin and starting structure were taken from a separate search of ours in VASP, among several structures. By that search's energies in r²SCAN, set against HSE06's band edges, this is its stable charge for Fermi levels from 0 to 0.57 eV above the valence-band top, in a gap of 2.61 eV.", "It was relaxed in r²SCAN in supercells of 80 and 160 sites, and from r²SCAN's structure in HSE06 and in PBEsol in 80, each at that method's own lattice constants, in a uniform background charge. Its distances and stretching constants are given for the large supercell in r²SCAN, and for the small one in the other two.", "In each of those, force constants were calculated for the guest and its first neighbours, and for any far-moved or spin-bearing atoms and their neighbours, by moves of ±0.02 Å, with symmetry used for equivalent atoms. In r²SCAN's small supercell that was done for the nearest 17 atoms, out to about the second neighbours, and every method takes the outer ones' part from there. In r²SCAN's large supercell it was also done for 4 atoms at the ends of the bonds beyond those that the strain weakens most, and every method takes their part from there. HSE06 and PBEsol take the change from the small supercell to the large one from r²SCAN. Further out, to about 9 Å, the change in the force constants comes from the defect's strain and the pure crystal's third-order constants.", "Each phonon's rate of scattering is the T-matrix's, which holds to all orders for one defect in an endless crystal (after Mingo and others, 2010). It's averaged over the defect's orientations, multiplied by the concentration, and added to the phonon's other rates. A rate that is given for a frequency is a weighted mean over the phonons within about 12% of it, each scaled to it as the fourth power (or within about 20% and as the square, for the pure crystal's). So near a sharp resonance it can be far from the rate at that very frequency. Mass and bonds interfere, so their separate parts don't add up to the whole. A resonance here is a frequency at which one scattering channel's phase shift rises through an odd multiple of π/2, where that channel scatters as strongly as it can. It may be sharp or very broad, and is counted only if the shift goes on by at least 0.1π before it falls back. The shifts are found with the crystal's spectrum smoothed over about 0.2% of its highest frequency, so a resonance that needs a sharper feature of that spectrum, such as a flat band's edge, isn't counted. In 200 tests on coarser grids of frequencies and wavevectors, 96% gave the same result within 3%. In the others the lowest resonance moved by up to 60%, or was found on only one grid.", "The pure crystal was relaxed in each method, at 0 K and with no thermal expansion. HSE06's was relaxed in r²SCAN with the hybrid's change in the forces and stress added, as found in a supercell of 80 atoms.", "Its harmonic force constants come from moving each atom by ±0.02 Å, in r²SCAN in a supercell of 160 atoms. HSE06's and PBEsol's are those, plus the method's own difference from r²SCAN in 80 atoms. Each supercell has one k-point, away from Γ, and a cutoff of 420 eV. The dipoles' long-range part has VASP's Born charges in PBEsol, and the electronic permittivity in r²SCAN from our DFT code. It's multiplied by 1.06 in HSE06 and 0.88 in PBEsol, as fitted to their distant force constants.", "Its third- and fourth-order constants were fitted to the forces in small, randomly shaken supercells, in r²SCAN and in PBEsol. HSE06 has no fit of its own. It takes r²SCAN's, with the third order multiplied by 1.03, the ratio of the two methods' cubic forces in one shaken supercell.", "The conductivity is the lattice's alone, with three-phonon, four-phonon and natural isotope scattering, and is a mean over directions unless one is named. Relaxation times were summed over a mesh of 343 wavevectors, except in the three lowest branches, which our own script summed over 6,000 distinct ones that crowd towards Γ. There the three- and four-phonon rates are interpolated, with the three-phonon ones near Γ calculated on meshes two and four times as fine. For longer waves than were calculated, both are taken to fall as the square of the frequency. What the full solution of the Boltzmann equation adds to the relaxation times' result was taken from a mesh of 125 wavevectors, and the tunnelling between branches was added."], "known_error": "This method missed our pass mark against measurements at 300 K. For 11 impurities that give few free carriers, r²SCAN's added thermal resistivity is typically off by a factor of 1.6, either way, where the mark was 1.5. The worst three are off by 2.5 to 3, and the conductivity itself typically by 22%. Of 21 pairs of their samples that differ clearly, 15 are in the right order. A twelfth impurity gave no result. No oxide is in that check. It's much worse for dopants that give free carriers. For five in Si, 3C-SiC and GaN, the measured added resistivity is typically four times r²SCAN's, and can be far more, probably because the carriers' own scattering is left out. So these values aren't those of a crystal with that many free carriers. The change in the force constants is cut off beyond the nearest atoms, in every method alike. Against r²SCAN's own forces for a frozen sound wave, on ten dopants, that put the bonds' part of the scattering off by about 10% in the middle of the acoustic band, and by a typical factor of 1.5 (2.7 at worst) at the lowest frequencies tested, either way. Against published calculations of 12 defects, r²SCAN's added resistivity is within 40% for nine. For three shallow dopants it's about two to four times smaller than theirs, which we haven't explained."}, "results": {"r²SCAN": {"mean_conductivity_at_300_K_without_free_carriers_W_per_m_K": {"pure": 12.9, "1e17 per cm³": 12.9, "1e18 per cm³": 12.9, "1e19 per cm³": 12.7, "1e20 per cm³": 11.3, "1e21 per cm³": 7.01}, "defects_per_cm3_that_lower_it_by": {"a tenth": 7.5e+19, "half": "over 1e21"}, "with_1e20_defects_per_cm3": {"fall_at_300_K_percent": 13, "added_thermal_resistivity_at_300_K_m_K_per_kW": 11, "conductivity_at_300_K_with_part_of_the_scattering_W_per_m_K": {"the change of mass alone": 12.5, "the change of the bonds alone": 11.4}, "other_conductivities_W_per_m_K": {"at 200 K": {"pure": 22.4, "with_defects": 17.9}, "at 400 K": {"pure": 9.29, "with_defects": 8.45}, "at 600 K": {"pure": 6.12, "with_defects": 5.78}, "with boundaries that limit free paths to 20 nm, at 300 K": {"pure": 3.85, "with_defects": 3.42}, "with boundaries that limit free paths to 100 nm, at 300 K": {"pure": 6.41, "with_defects": 5.52}, "with boundaries that limit free paths to 1000 nm, at 300 K": {"pure": 10.1, "with_defects": 8.72}}, "below_which_half_of_the_heat_is_carried_by_relaxation_times_at_300_K": {"frequency_THz": {"pure": 1.6}, "free_path_nm": {"pure": 140}}, "mean_scattering_rates_of_phonons_at_300_K_per_ns": {"0.5 THz": {"by_the_defects": 0.047, "by_their_mass_alone": 0.0057, "by_their_bonds_alone": 0.041, "in_the_pure_crystal": 4.0}, "1 THz": {"by_the_defects": 0.68, "by_their_mass_alone": 0.086, "by_their_bonds_alone": 0.61, "in_the_pure_crystal": 14}, "1.5 THz": {"by_the_defects": 3.3, "by_their_mass_alone": 0.42, "by_their_bonds_alone": 3.0, "in_the_pure_crystal": 30}, "2 THz": {"by_the_defects": 11, "by_their_mass_alone": 1.3, "by_their_bonds_alone": 12, "in_the_pure_crystal": 52}, "3 THz": {"by_the_defects": 62, "by_their_mass_alone": 6.8, "by_their_bonds_alone": 63, "in_the_pure_crystal": 110}, "4 THz": {"by_the_defects": 75, "by_their_mass_alone": 26, "by_their_bonds_alone": 69, "in_the_pure_crystal": 190}}}, "lowest_resonance": {"frequency_THz": 4.5}, "the_guest's_neighbours": [{"to": "2 O", "distance_Å": 2.08, "stretching_constant_eV_per_Å2": 5.9}, {"to": "2 O", "distance_Å": 2.1, "stretching_constant_eV_per_Å2": 4.2}, {"to": "2 O", "distance_Å": 2.11, "stretching_constant_eV_per_Å2": 6.2}], "In's_neighbours_in_the_pure_crystal": [{"to": "2 O", "distance_Å": 2.14, "stretching_constant_eV_per_Å2": 6.1}, {"to": "2 O", "distance_Å": 2.21, "stretching_constant_eV_per_Å2": 3.6}, {"to": "2 O", "distance_Å": 2.23, "stretching_constant_eV_per_Å2": 3.3}], "principal_stiffnesses_against_moving_that_atom_alone_eV_per_Å2": {"Sc": [14.5, 19.0, 23.3], "In in the pure crystal": [12.9, 16.6, 19.3]}}, "HSE06": {"mean_conductivity_at_300_K_without_free_carriers_W_per_m_K": {"pure": 12.3, "1e17 per cm³": 12.3, "1e18 per cm³": 12.3, "1e19 per cm³": 12.1, "1e20 per cm³": 11.0, "1e21 per cm³": 7.19}, "defects_per_cm3_that_lower_it_by": {"a tenth": 9.2e+19, "half": "over 1e21"}, "with_1e20_defects_per_cm3": {"fall_at_300_K_percent": 11, "added_thermal_resistivity_at_300_K_m_K_per_kW": 9.7, "conductivity_at_300_K_with_part_of_the_scattering_W_per_m_K": {"the change of mass alone": 12.0, "the change of the bonds alone": 11.1}, "other_conductivities_W_per_m_K": {"at 200 K": {"pure": 21.1, "with_defects": 17.5}, "at 400 K": {"pure": 8.93, "with_defects": 8.24}, "at 600 K": {"pure": 5.99, "with_defects": 5.7}, "with boundaries that limit free paths to 20 nm, at 300 K": {"pure": 3.85, "with_defects": 3.45}, "with boundaries that limit free paths to 100 nm, at 300 K": {"pure": 6.29, "with_defects": 5.51}, "with boundaries that limit free paths to 1000 nm, at 300 K": {"pure": 9.77, "with_defects": 8.59}}, "below_which_half_of_the_heat_is_carried_by_relaxation_times_at_300_K": {"frequency_THz": {"pure": 1.6}, "free_path_nm": {"pure": 130}}, "mean_scattering_rates_of_phonons_at_300_K_per_ns": {"0.5 THz": {"by_the_defects": 0.035, "by_their_mass_alone": 0.0053, "by_their_bonds_alone": 0.03, "in_the_pure_crystal": 4.2}, "1 THz": {"by_the_defects": 0.52, "by_their_mass_alone": 0.081, "by_their_bonds_alone": 0.45, "in_the_pure_crystal": 14}, "1.5 THz": {"by_the_defects": 2.5, "by_their_mass_alone": 0.4, "by_their_bonds_alone": 2.2, "in_the_pure_crystal": 32}, "2 THz": {"by_the_defects": 8.1, "by_their_mass_alone": 1.2, "by_their_bonds_alone": 8.1, "in_the_pure_crystal": 55}, "3 THz": {"by_the_defects": 65, "by_their_mass_alone": 6.6, "by_their_bonds_alone": 67, "in_the_pure_crystal": 120}, "4 THz": {"by_the_defects": 78, "by_their_mass_alone": 26, "by_their_bonds_alone": 73, "in_the_pure_crystal": 210}}}, "lowest_resonance": {"frequency_THz": 4.6}, "the_guest's_neighbours": [{"to": "2 O", "distance_Å": 2.08, "stretching_constant_eV_per_Å2": 5.9}, {"to": "2 O", "distance_Å": 2.09, "stretching_constant_eV_per_Å2": 6.2}, {"to": "2 O", "distance_Å": 2.11, "stretching_constant_eV_per_Å2": 3.9}], "In's_neighbours_in_the_pure_crystal": [{"to": "2 O", "distance_Å": 2.13, "stretching_constant_eV_per_Å2": 5.9}, {"to": "2 O", "distance_Å": 2.21, "stretching_constant_eV_per_Å2": 3.4}, {"to": "2 O", "distance_Å": 2.22, "stretching_constant_eV_per_Å2": 3.3}], "principal_stiffnesses_against_moving_that_atom_alone_eV_per_Å2": {"Sc": [14.5, 19.5, 23.7], "In in the pure crystal": [12.9, 16.7, 19.6]}}, "PBEsol": {"mean_conductivity_at_300_K_without_free_carriers_W_per_m_K": {"pure": 12.2, "1e17 per cm³": 12.2, "1e18 per cm³": 12.2, "1e19 per cm³": 12.0, "1e20 per cm³": 10.7, "1e21 per cm³": 6.69}, "defects_per_cm3_that_lower_it_by": {"a tenth": 7.7e+19, "half": "over 1e21"}, "with_1e20_defects_per_cm3": {"fall_at_300_K_percent": 12, "added_thermal_resistivity_at_300_K_m_K_per_kW": 11, "conductivity_at_300_K_with_part_of_the_scattering_W_per_m_K": {"the change of mass alone": 11.8, "the change of the bonds alone": 10.8}, "other_conductivities_W_per_m_K": {"at 200 K": {"pure": 21.1, "with_defects": 17.0}, "at 400 K": {"pure": 8.81, "with_defects": 8.03}, "at 600 K": {"pure": 5.85, "with_defects": 5.52}, "with boundaries that limit free paths to 20 nm, at 300 K": {"pure": 3.67, "with_defects": 3.26}, "with boundaries that limit free paths to 100 nm, at 300 K": {"pure": 6.1, "with_defects": 5.27}, "with boundaries that limit free paths to 1000 nm, at 300 K": {"pure": 9.62, "with_defects": 8.3}}, "below_which_half_of_the_heat_is_carried_by_relaxation_times_at_300_K": {"frequency_THz": {"pure": 1.5}, "free_path_nm": {"pure": 130}}, "mean_scattering_rates_of_phonons_at_300_K_per_ns": {"0.5 THz": {"by_the_defects": 0.053, "by_their_mass_alone": 0.0062, "by_their_bonds_alone": 0.047, "in_the_pure_crystal": 4.2}, "1 THz": {"by_the_defects": 0.75, "by_their_mass_alone": 0.094, "by_their_bonds_alone": 0.68, "in_the_pure_crystal": 14}, "1.5 THz": {"by_the_defects": 3.6, "by_their_mass_alone": 0.46, "by_their_bonds_alone": 3.3, "in_the_pure_crystal": 31}, "2 THz": {"by_the_defects": 12, "by_their_mass_alone": 1.4, "by_their_bonds_alone": 13, "in_the_pure_crystal": 56}, "3 THz": {"by_the_defects": 65, "by_their_mass_alone": 7.1, "by_their_bonds_alone": 66, "in_the_pure_crystal": 120}, "4 THz": {"by_the_defects": 75, "by_their_mass_alone": 26, "by_their_bonds_alone": 69, "in_the_pure_crystal": 190}}}, "lowest_resonance": {"frequency_THz": 4.5}, "the_guest's_neighbours": [{"to": "2 O", "distance_Å": 2.08, "stretching_constant_eV_per_Å2": 5.7}, {"to": "2 O", "distance_Å": 2.09, "stretching_constant_eV_per_Å2": 6.2}, {"to": "2 O", "distance_Å": 2.1, "stretching_constant_eV_per_Å2": 3.9}], "In's_neighbours_in_the_pure_crystal": [{"to": "2 O", "distance_Å": 2.14, "stretching_constant_eV_per_Å2": 5.8}, {"to": "2 O", "distance_Å": 2.21, "stretching_constant_eV_per_Å2": 3.5}, {"to": "2 O", "distance_Å": 2.23, "stretching_constant_eV_per_Å2": 3.3}], "principal_stiffnesses_against_moving_that_atom_alone_eV_per_Å2": {"Sc": [13.5, 17.9, 22.5], "In in the pure crystal": [12.3, 15.7, 18.3]}}}, "agreement": "At 300 K, 1e20 of these defects per cm³ lower the mean conductivity by 13% in r²SCAN, 11% in HSE06 and 12% in PBEsol. So the methods agree closely on the added resistivity, whose largest value is 1.17 times the smallest. Beside that of the In that it replaces, the guest's mean stiffness is 16% higher in r²SCAN, 17% higher in HSE06 and 16% higher in PBEsol. In every method the change of the bonds alone scatters more than that of mass. The lowest resonance is at 4.5 THz in r²SCAN, 4.6 THz in HSE06 and 4.5 THz in PBEsol.", "structure": {"host": {"cell_in_Å": {"r²SCAN": {"a": 10.176}, "HSE06": {"a": 10.151}, "PBEsol": {"a": 10.17}}, "sites_in_r²SCAN": [["In", "8a", 0.0, 0.0, 0.0], ["In", "24d", 0.2838, 0.0, 0.25], ["O", "48e", 0.0954, 0.1402, 0.6321]], "starting_structure": "a measured one from the Crystallography Open Database"}, "the_guest's_place_in_r²SCAN_as_fractions_of_the_cell": [0.306, 0.0, 0.25], "nearby_atoms_in_r²SCAN_in_Å_from_the_guest_with_x_along_a_and_y_in_the_plane_of_a_and_b": [["Sc", 0.0, 0.0, 0.0], ["O", 0.89, -1.44, -1.21], ["O", 0.89, 1.44, 1.21], ["O", 0.56, 1.31, -1.55], ["O", 0.56, -1.31, 1.55], ["O", -1.97, 0.52, 0.55], ["O", -1.97, -0.51, -0.55], ["In", 1.99, 0.01, -2.58], ["In", 1.98, 2.56, -0.35], ["In", 1.98, -2.56, 0.35], ["In", 1.99, -0.01, 2.58], ["In", -0.5, 2.27, 2.63], ["In", -0.5, -2.27, -2.63], ["O", 3.3, 0.96, -1.11], ["O", 3.3, -0.96, 1.11]]}, "notes": {"on all the methods": ["These values are for this defect alone, spread at random, with no clusters or precipitates. The higher concentrations may be far more than the crystal can dissolve.", "A charged defect comes with free carriers or with other defects that balance its charge, and their own scattering is left out, as is any heat that carriers conduct. For a shallow dopant, the free carriers can scatter more than the dopant does.", "The charge's pull on the ions is included only within the supercell. In 16 tests in r²SCAN, carrying it on to 11 Å by Coulomb's law typically raised the added resistivity by about 10% (from −4 to +21%), so it's probably a little low here, unless other charges screen that pull. The rates at the lowest frequencies typically rose by half, and at most nearly threefold, while some others fell. In 56 more tests it moved the lowest resonance by over 10% in about a tenth, and at most by a factor of two.", "Spin–orbit coupling is left out.", "In r²SCAN, the added resistivity at 1e20 per cm³ changes by 3% without the finest mesh of wavevectors, by relaxation times, and by 1.1% if the second neighbours' own force constants come from the strain alone.", "The pure crystal's own force constants and scattering rates were calculated once beforehand, in 3,267 core-hours, which the runs below leave out.", "VASP prints its BRMIX warning once in a charged cell's first, rough run, since that starts from neutral atoms' density. That one is harmless."]}, "run_times": ["r²SCAN relaxation in VASP (80 atoms): 680 s on 16 vCPUs (AMD EPYC).", "r²SCAN force constants in VASP, 3 runs (80 atoms): 2,227 to 4,384 s each on 16 vCPUs (AMD EPYC, Intel Xeon).", "the change in the force constants, and the supercell's stability, 5 runs: 2 to 3 s each on 4 vCPUs (AMD EPYC, Intel Xeon).", "r²SCAN relaxation in VASP (160 atoms): 1,541 s on 32 vCPUs (Intel Xeon).", "r²SCAN force constants in VASP, 9 runs (160 atoms): 2,235 to 5,367 s each on 32 vCPUs (AMD EPYC, Intel Xeon).", "the T-matrix, and the Boltzmann equation in phono3py, 3 runs: 287 to 335 s each on 16 vCPUs (AMD EPYC, Intel Xeon).", "the scattering's phase shifts, for any resonances, 3 runs: 102 to 143 s each on 16 vCPUs (AMD EPYC).", "HSE06 relaxation in VASP (80 atoms): 1,052 s on 32 vCPUs (Intel Xeon).", "HSE06 force constants in VASP, 7 runs (80 atoms): 1,331 to 2,233 s each on 32 vCPUs (AMD EPYC, Intel Xeon).", "PBEsol relaxation in VASP (80 atoms): 246 s on 16 vCPUs (AMD EPYC).", "PBEsol force constants in VASP (80 atoms): 2,420 s on 16 vCPUs (Intel Xeon)."]}